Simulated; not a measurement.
{"formula": "AgCoF4", "space_group": "C2/m", "property": "refractive index and optical absorption", "method": {"name": "r²SCAN+U by independent particles, moved to HSE06's gap, without excitons, local fields, phonons or spin–orbit coupling", "program": "dft", "known_error": "We have no test on magnets, and in our tests on 54 other crystals with direct gaps over 1.2 eV, it missed the refractive index measured below the gap by 3% on average."}, "notes": ["The onsets share the error of HSE06's gap. In our tests on 44 magnetic insulators of 3d metals, HSE06 missed the measured gap, mostly an edge of absorption, by 0.7 eV on average, and was usually too wide.", "The remaining notes are on the crystal's structure and ground state.", "In our tests on five chlorides and bromides, the gap in r²SCAN with a U was up to 1.5 eV too narrow. We have tested no fluoride, whose gap may be several eV too narrow.", "r²SCAN+U can choose the wrong magnetic order, or give one to a crystal that really has none."], "caution": "Some of these results are doubtful; see the notes after them.", "structure": {"cell": {"a": 11.753, "b": 3.894, "c": 8.283, "beta": 120.92}, "sites": [["Ag", "4i", 0.1544, -0.5, 0.11], ["Co", "4i", -0.0072, 0, 0.6804], ["F", "4i", 0.1439, 0, 0.2767], ["F", "4i", 0.1378, 0, 0.9327], ["F", "4i", 0.1207, 0, 0.601], ["F", "4i", 0.5055, 0, 0.3097]], "relaxed_in": "r²SCAN+U (U = 2.3 eV on Co)", "starting_structure": "a calculated one from the Alexandria database"}, "values": {"refractive_index_at_long_wavelengths": 1.83, "electronic_permittivity": 3.33, "refractive_index_at_589_nm": 2.22, "refractive_index_at_589_nm_by_polarisation": {"at 59° from a": 1.97, "along b": 2.08, "at 29° from c": 2.56}, "birefringence_at_long_wavelengths": 0.179, "birefringence_at_589_nm": 0.593, "abbe_number": null, "onset_of_direct_absorption_at_1_per_μm_eV": 2.2, "onset_above_band_gap_eV": 0.01, "onset_of_direct_absorption_at_10_per_μm_eV": 2.27, "direct_absorption_at_589_nm_per_μm": 0, "efficiency_of_an_ideal_solar_cell_0.5_μm_thick_by_direct_absorption_percent": 18.4}, "ground_state": {"method": "r²SCAN+U", "program": "dft", "energy_above_hull_meV_per_atom": 29, "magnetic_order": "antiferromagnetic"}, "notes_on_the_results": {"notes": ["Every transition is moved up by 1.36 eV, which makes the least direct gap 2.19 eV, as in HSE06. That is also its band gap, to within 0.02 eV.", "The transition across r²SCAN+U's least direct gap is forbidden or nearly so: its Kane energy 2|p|²/m is under 0.01 eV. No transition at that point up to 3.0 eV higher has a mean Kane energy of 1 eV. But absorption is strong just above that gap, so the transition across the least direct gap doesn't describe the edge.", "The polarisations' onsets lie close together: their spread, from where one reaches 1 per μm to where all do, is 0.06 eV.", "Up to 9 eV, the mean ε₂, smoothed by 0.1 eV, has 8 peaks, of which the lowest in energy and the most prominent are 3.0 at 2.4 eV, 2.4 at 5.6 eV, 2.1 at 6.8 eV and 2.0 at 7.9 eV.", "The mean index doesn't rise from 656 nm to 486, where it is 2.04 and 1.83, so it has no Abbe number.", "Sunlight (AM1.5G) offers 11.0 mA/cm² above the band gap of 2.18 eV, of which a film 500 nm thick on a mirror, with no reflection at its front, absorbs 10.6. With only the radiative loss of a perfect absorber with that gap, a film's efficiency would be 18.4%. That is as uncertain as the absorption near the edge.", "The shift exceeds the gap that it corrects, so the strength of the absorption near the edge is uncertain. Where that absorption is strong, the index is uncertain too, even at long wavelengths. In a magnet one shift for all transitions is crude, and those within an ion's own shell, which colour many such crystals, are missing.", "The remaining notes are on the crystal's structure and ground state.", "The crystal's relaxation moved far from the starting structure.", "The crystal lies 29 meV per atom above another structure of this formula, one built by analogy with a form of AgPdF₄, in space group P2_1/c."]}, "run_times": {"this_property": ["HSE06 single point with band energies (24 atoms, 24 k-points, bands at 7 k-points, spin-polarised): 79 s on 16 vCPUs (AMD EPYC).", "r²SCAN+U single point with independent-particle optics (24 atoms, 120 k-points, 219 bands, k·p interpolation between the k-points, spin-polarised): 2.5 min on 16 vCPUs (Intel Xeon).", "r²SCAN+U single point with independent-particle optics (24 atoms, 120 k-points, 1 k-point for the optics, 51 empty bands, spin-polarised): 1.7 min on 16 vCPUs (AMD EPYC).", "Together these used 88 vCPU-minutes."]}}